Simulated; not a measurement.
{"formula": "NaCuTiS3", "space_group": "Pnma", "property": "point defect", "of": {"defect": "Al on Ti's site"}, "method": {"name": "HSE06 supercell at one k-point, with the atoms held where r²SCAN left them after a search in PBEsol, and corrected for its size", "program": "VASP 6.6.1, with our DFT code for the band gap and the permittivities, and pydefect 0.10.1 for the correction"}, "notes": ["Charges from +1 to −1 were calculated, in a supercell of 72 atoms whose images lie 9.6 Å apart. There, at one mean-value k-point, away from Γ, VASP relaxed eight defect structures with PBEsol, and then, with r²SCAN, the best at each charge that the defect held. A relaxation stops, often at its first step in the second functional, once it is predicted to gain under 4 meV more in the first or 8 meV in the second, and that gain is counted. One that runs out of steps may have up to 50 meV left. The size correction (after Kumagai and Oba) uses a static permittivity of 10 to 74 by axis, from our DFT code's perturbation theory with r²SCAN. That functional gives this crystal a direct gap of only 0.29 eV, so the permittivity is a rough one, from a coarse k-mesh that avoids the points of high symmetry.", "The remaining notes are on the crystal's structure and ground state.", "r²SCAN puts Cu's and Ag's filled d levels too high, so such a compound's gap is typically 0.6 to 1.1 eV too narrow, and can close."], "caution": "Some of these results are doubtful; see the notes after them.", "values": {}, "structure": {"cell": {"a": 12.886, "b": 3.572, "c": 9.587}, "sites": [["Na", "4c", 0.234, 0.25, 0.0421], ["Cu", "4c", 0.4885, 0.25, 0.5947], ["Ti", "4c", 0.0116, 0.25, 0.3258], ["S", "4c", 0.0948, 0.25, 0.5653], ["S", "4c", 0.3665, 0.25, 0.761], ["S", "4c", 0.401, 0.25, 0.3728]], "relaxed_in": "r²SCAN", "starting_structure": "a calculated one from the Materials Project"}, "ground_state": {"method": "r²SCAN", "program": "our DFT code", "energy_above_hull_meV_per_atom": 0, "magnetic_order": "none"}, "notes_on_the_results": {"notes": ["VASP then ran HSE06 on three of the defect's structures and on the perfect cell, with the atoms held. Those are the states that were stable in r²SCAN or might become so, and the hybrid hasn't tested any other charge. The valence-band top is the perfect cell's highest level, moved by r²SCAN's step from its k-point to the true top, and the gap of 1.0 eV is HSE06's by our DFT code.", "Its levels in HSE06 aren't settled, since not every run finished soundly.", "Counting from the valence-band top, the study from r²SCAN's energies, in the same gap, has (+1/0) at 0.23 eV; (0/−1) at 0.51 eV. Not all of that study's levels are settled.", "These further numbers aren't settled. By HSE06's own states, at 0 and −1, (0/−1) lies 0.30 eV above the valence-band top."], "on_the_method": {"known_error": "Only two deep acceptors' levels were checked, which were 0.06 and 0.13 eV deeper than measured."}}, "run_times": {"this_property": ["Our DFT code, r²SCAN single point (24 atoms, 20 k-points): 12 s on 4 vCPUs (AMD EPYC).", "Our DFT code, HSE06 single point with band energies, 2 runs (24 atoms, 48 k-points): 2.6 min (bands at 1 k-point) and 3.3 min (bands at 5 k-points) on 32 vCPUs (AMD EPYC).", "Our DFT code, HSE06 single point (24 atoms, 48 k-points): 2.5 min on 32 vCPUs (AMD EPYC).", "Our DFT code, r²SCAN single point with band energies (24 atoms, 48 k-points, bands at 4 k-points): 13 s on 4 vCPUs (AMD EPYC).", "Our DFT code, r²SCAN DFPT permittivity and Born charges with their ground state (24 atoms, 24 k-points): 6.5 min on 16 vCPUs (AMD EPYC).", "Our DFT code, r²SCAN DFPT Γ-point phonons with their ground state (24 atoms, 24 k-points): 51 min on 16 vCPUs (AMD EPYC).", "pydefect, finite-size charge corrections, 9 runs: 2 to 4 s each on 4 vCPUs (AMD EPYC), summing to 28 s.", "Its runs, timed or not, include those on the perfect crystal, and the semilocal search for the defect's structures."]}}